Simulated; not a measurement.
{"material": "amorphous SiO₂/largely crystalline HfO₂ with an oxide layer of 75% Al and 25% V", "family": "dipole layers between amorphous silica and largely crystalline hafnia", "design": {"dopant": "V", "codopant": "Al", "share": 75}, "added_cations_1e14_per_cm2": {"Al": 5.44, "V": 1.81}, "method": "Learned potentials made this structure. NEP89 quenched the two films, and PET-MAD relaxed them, and then, with every mass set to 25 u, melted the middle of the stack at 5000 K, held it at 3200 K for 4.5 ps, cooled it to 1400 K in 9 ps and then to 100 K, and relaxed it. r²SCAN at 500 eV (PAW, Γ point, dipole correction) then relaxed it for up to 12 steps, towards 0.12 eV/Å. Atoms tagged 0 stayed where the potentials put them, and those tagged 2 moved as one body. The undoped stacks' and crystalline oxides' values were calculated beforehand in the DFT code, with the same PAW files. A threshold shift is the vacuum step of a blank, which is the same stack with a layer of HfO₂, less this stack's.", "check_against_measurements": "This method missed its check: for six elements, differences between mean shifts were 0.32 V off, where 0.25 was allowed and predicting no change gives 0.44. That supports a large change's direction, and not its size. The other quantities are unchecked. Measured with Al alone, in other stacks: +40 mV for each 10¹⁴/cm² (Suarez-Segovia et al., IEEE Electron Device Letters), and +0.12 V for 0.56 nm of its oxide (Zheng et al., IEEE Transactions on Electron Devices, 2022). No measured shift was compared for V.", "limits": "There is no silicon channel, gate metal or fixed charge, and the layer was put at the interface by hand. The potentials have no explicit long-range electrostatics. PET-MAD's energies favour large dipoles more than r²SCAN's do, so it probably exaggerates differences between layers. The slab's free faces can set its gap. The melt's height is fixed by an assumed volume for each oxide, which the added thickness mostly repeats.", "note": "This is one small glass. Its step scatters from glass to glass by 0.6 to 1.2 V, depending on the layer, so only the mean of many is a prediction. A state's shares are as the DFT code divides it among the atoms, and another division would give other shares.", "zero_of_the_shifts": "The blank only adds HfO₂ to HfO₂, which should shift nothing, yet its vacuum step lies 0.26 ± 0.05 V from that of the stack with no layer, for an unknown cause. So the zero of these shifts is unsure by about that much, and those from the blank were mostly more negative than the measured ones.", "threshold_shift_of_all_cells_V": {"mean": 0.284, "standard_error": 0.077, "cells": 127, "mean_from_the_stack_with_no_layer": 0.555}, "r2SCAN": {"vacuum_step_hafnia_less_silica_eV": -1.417, "slab_gap_eV": 2.202, "highest_filled_state_shares": {"Si": 0.01, "O": 0.95, "Hf": 0.0, "Al": 0.03, "V": 0.0}, "lowest_empty_state_shares": {"Si": 0.01, "O": 0.27, "Hf": 0.05, "Al": 0.01, "V": 0.67}, "threshold_shift_V": -0.516, "largest_force_left_eV_per_angstrom": 0.091, "dopants": {"Al": {"effective_coordination_number": 4.13, "oxygen_bond_angstrom": 1.789, "share_of_its_oxygens_on_Si": 0.35, "share_of_its_oxygens_on_Hf": 0.57}, "V": {"effective_coordination_number": 3.96, "oxygen_bond_angstrom": 1.713, "share_of_its_oxygens_on_Si": 0.12, "share_of_its_oxygens_on_Hf": 0.62}}, "Si_O_Si_bridges": 43, "oxygens_on_one_Si": 9, "O_O_bonds": 0}, "structure_from_the_learned_potentials": {"cell_angstrom": [10.5, 10.5, 29.0], "elements": "Si O O O O Si Si O O O Si O Si O O Si Si O Si Si O O O O O O O Si O O Si O O O O O O O Si O Si Si O O Si O Si O O O O Si O O O O Si O O O Si O O Si O O Si O O Si Si Si O Hf Hf O O O O O O O O Hf O Hf O O O O O Hf O Hf O Hf O O O O O Hf Hf O O Hf Hf O O O O O Hf Hf O O O O Hf Hf O O O O Hf Hf O O O O Hf Hf O O Hf Hf O Hf Hf O O O Hf O O O O Al O V Al O O Al Al O Al O O O O O V O O Al", "tags": "0000010110110111001010101011001011000011011001010110110111100001101001002212221211111122212121211221211122121112221111221221121112222221122122111111111111111111111111", "positions_angstrom": [[2.89, 8.423, 5.977], [7.888, 6.806, 6.326], [8.286, 2.009, 7.304], [9.665, 8.575, 5.829], [4.387, 8.602, 5.402], [9.086, 1.207, 12.592], [6.776, 9.222, 8.859], [4.214, 3.419, 9.978], [0.894, 1.674, 16.147], [8.072, 8.752, 7.995], [1.656, 8.486, 11.773], [10.219, 6.922, 14.304], [1.938, 3.24, 7.044], [7.266, 0.028, 9.651], [0.293, 4.435, 14.635], [7.642, 5.084, 9.418], [1.843, 8.073, 8.518], [3.144, 2.26, 6.565], [9.716, 5.443, 13.996], [1.388, 6.0, 6.519], [6.431, 2.179, 10.661], [4.971, 0.527, 5.812], [6.084, 8.303, 10.013], [1.742, 9.541, 5.62], [8.044, 4.397, 10.742], [8.966, 5.626, 8.514], [9.844, 5.245, 12.372], [9.332, 3.955, 11.601], [0.643, 9.047, 7.977], [0.4, 2.81, 6.74], [0.331, 1.811, 10.28], [2.182, 4.626, 6.282], [3.249, 5.235, 13.673], [7.679, 0.468, 12.239], [7.006, 9.18, 5.567], [5.868, 2.868, 6.256], [1.496, 6.551, 8.051], [10.315, 5.756, 6.222], [3.088, 5.81, 12.126], [6.376, 5.965, 9.683], [8.16, 8.385, 6.401], [6.605, 0.59, 11.042], [5.134, 0.075, 11.254], [10.125, 0.452, 6.35], [8.85, 5.644, 6.89], [10.33, 3.355, 10.48], [0.329, 9.528, 6.439], [1.82, 8.317, 10.108], [4.987, 1.571, 8.316], [10.138, 0.879, 11.378], [2.039, 6.996, 12.289], [9.874, 1.693, 7.321], [0.138, 8.716, 12.41], [4.438, 6.387, 11.375], [2.157, 7.042, 5.542], [8.23, 5.203, 14.558], [5.91, 6.971, 10.948], [2.412, 4.635, 11.182], [0.324, 9.269, 15.076], [5.635, 9.435, 7.732], [4.702, 1.822, 6.723], [6.578, 3.609, 8.618], [3.113, 8.473, 7.594], [10.023, 8.467, 13.926], [2.652, 9.609, 12.29], [1.97, 3.516, 8.629], [2.597, 3.42, 10.136], [10.328, 1.296, 8.806], [8.047, 4.34, 6.426], [5.462, 2.595, 9.487], [7.188, 3.207, 7.148], [5.518, 9.542, 6.119], [3.61, 1.861, 21.77], [0.109, 0.39, 23.163], [1.678, 7.347, 17.947], [7.105, 1.86, 21.775], [5.354, 4.348, 23.54], [5.36, 6.789, 23.591], [5.434, 8.322, 19.959], [5.361, 9.597, 23.536], [0.476, 1.066, 18.756], [9.051, 0.246, 16.691], [8.868, 8.399, 19.988], [3.781, 9.432, 19.415], [3.796, 3.192, 18.097], [0.071, 4.678, 19.428], [0.106, 4.388, 21.583], [0.104, 7.112, 21.778], [0.114, 9.639, 21.579], [7.032, 5.117, 17.151], [1.862, 9.594, 23.534], [7.513, 9.494, 16.143], [3.606, 4.389, 21.585], [3.698, 4.562, 19.52], [0.107, 1.863, 21.777], [7.075, 4.377, 19.267], [2.106, 5.812, 19.22], [3.607, 7.109, 21.781], [8.855, 4.348, 23.539], [5.37, 5.652, 19.027], [7.112, 7.108, 21.772], [2.012, 2.187, 17.918], [5.75, 6.688, 17.168], [1.858, 3.281, 19.861], [1.861, 1.536, 23.587], [3.61, 0.39, 23.162], [5.252, 1.659, 18.326], [8.853, 6.792, 23.598], [4.613, 1.462, 16.372], [7.541, 7.986, 17.864], [6.672, 0.367, 15.023], [3.613, 9.634, 21.58], [7.108, 5.642, 23.167], [8.856, 2.978, 22.066], [8.98, 3.231, 19.796], [3.682, 8.018, 17.92], [8.602, 0.377, 19.386], [6.39, 10.317, 17.626], [7.106, 0.392, 23.166], [8.857, 8.228, 22.063], [5.386, 0.344, 19.818], [1.855, 4.344, 23.539], [8.861, 9.601, 23.531], [1.99, 6.578, 16.065], [9.084, 1.929, 18.049], [1.857, 8.225, 22.063], [1.942, 1.978, 10.561], [1.841, 8.708, 19.82], [4.433, 1.148, 13.659], [5.355, 1.541, 23.593], [5.356, 2.98, 22.065], [5.36, 8.226, 22.064], [1.851, 6.786, 23.593], [7.108, 9.638, 21.582], [0.102, 5.64, 23.169], [7.016, 9.545, 19.433], [5.393, 3.213, 19.983], [1.858, 2.978, 22.063], [3.604, 5.64, 23.17], [8.592, 5.724, 19.511], [8.855, 1.541, 23.592], [7.108, 4.386, 21.584], [10.417, 9.838, 19.509], [0.24, 3.453, 17.838], [6.261, 3.137, 14.988], [8.819, 2.81, 12.587], [4.374, 5.589, 16.194], [6.678, 7.993, 13.698], [5.248, 8.871, 13.413], [5.476, 1.589, 14.924], [7.581, 4.083, 15.712], [6.861, 7.009, 12.233], [8.358, 8.724, 14.16], [10.381, 0.384, 15.473], [9.06, 7.231, 18.58], [3.2, 0.627, 18.463], [0.238, 3.376, 15.968], [2.209, 3.87, 16.195], [6.407, 7.738, 15.549], [10.466, 8.555, 17.999], [8.942, 3.06, 16.25], [9.667, 0.887, 14.006], [2.863, 5.27, 15.434], [10.435, 6.167, 18.049], [7.086, 2.588, 18.142], [4.279, 10.082, 12.694]]}, "structure_after_r2SCAN": {"cell_angstrom": [10.5, 10.5, 29.0], "elements": "Si O O O O Si Si O O O Si O Si O O Si Si O Si Si O O O O O O O Si O O Si O O O O O O O Si O Si Si O O Si O Si O O O O Si O O O O Si O O O Si O O Si O O Si O O Si Si Si O Hf Hf O O O O O O O O Hf O Hf O O O O O Hf O Hf O Hf O O O O O Hf Hf O O Hf Hf O O O O O Hf Hf O O O O Hf Hf O O O O Hf Hf O O O O Hf Hf O O Hf Hf O Hf Hf O O O Hf O O O O Al O V Al O O Al Al O Al O O O O O V O O Al", "tags": "0000010110110111001010101011001011000011011001010110110111100001101001002212221211111122212121211221211122121112221111221221121112222221122122111111111111111111111111", "positions_angstrom": [[2.89, 8.423, 5.977], [7.888, 6.806, 6.326], [8.286, 2.009, 7.304], [9.665, 8.575, 5.829], [4.387, 8.602, 5.402], [9.129, 1.114, 12.539], [6.776, 9.222, 8.859], [4.231, 3.405, 9.974], [1.269, 1.341, 15.916], [8.072, 8.752, 7.995], [1.788, 8.37, 11.748], [10.447, 6.694, 14.3], [1.938, 3.24, 7.044], [7.278, 0.05, 9.604], [0.6, 4.186, 14.506], [7.668, 5.058, 9.401], [1.843, 8.073, 8.518], [3.144, 2.26, 6.565], [9.981, 5.202, 13.967], [1.388, 6.0, 6.519], [6.441, 2.173, 10.67], [4.971, 0.527, 5.812], [6.145, 8.298, 10.032], [1.742, 9.541, 5.62], [8.059, 4.396, 10.745], [8.966, 5.626, 8.514], [9.984, 5.12, 12.333], [9.349, 3.889, 11.565], [0.643, 9.047, 7.977], [0.4, 2.81, 6.74], [0.359, 1.77, 10.262], [2.182, 4.626, 6.282], [3.576, 5.045, 13.506], [7.705, 0.408, 12.19], [7.006, 9.18, 5.567], [5.868, 2.868, 6.256], [1.496, 6.551, 8.051], [10.315, 5.756, 6.222], [3.22, 5.717, 12.044], [6.417, 5.97, 9.576], [8.16, 8.385, 6.401], [6.624, 0.576, 11.004], [5.158, 0.034, 11.182], [10.125, 0.452, 6.35], [8.85, 5.644, 6.89], [10.321, 3.296, 10.426], [0.329, 9.528, 6.439], [1.918, 8.251, 10.101], [4.987, 1.571, 8.316], [10.191, 0.797, 11.338], [2.22, 6.918, 12.33], [9.874, 1.693, 7.321], [0.225, 8.481, 12.259], [4.501, 6.321, 11.236], [2.157, 7.042, 5.542], [8.52, 4.908, 14.551], [5.975, 6.918, 10.881], [2.418, 4.606, 11.143], [0.554, 9.059, 14.827], [5.635, 9.435, 7.732], [4.702, 1.822, 6.723], [6.578, 3.609, 8.618], [3.113, 8.473, 7.594], [10.198, 8.193, 13.782], [2.736, 9.521, 12.293], [1.97, 3.516, 8.629], [2.613, 3.387, 10.113], [10.328, 1.296, 8.806], [8.047, 4.34, 6.426], [5.478, 2.581, 9.485], [7.188, 3.207, 7.148], [5.518, 9.542, 6.119], [4.139, 1.357, 21.573], [0.638, -0.114, 22.966], [2.157, 6.91, 17.819], [7.634, 1.356, 21.578], [5.883, 3.844, 23.343], [5.889, 6.285, 23.394], [5.976, 7.848, 19.752], [5.89, 9.093, 23.34], [0.971, 0.609, 18.516], [9.396, -0.09, 16.53], [9.39, 7.926, 19.785], [4.321, 8.98, 19.24], [4.256, 2.774, 17.896], [0.57, 4.236, 19.259], [0.635, 3.884, 21.386], [0.633, 6.608, 21.581], [0.643, 9.136, 21.382], [7.406, 4.729, 17.071], [2.391, 9.091, 23.337], [7.877, 9.123, 15.992], [4.136, 3.885, 21.388], [4.165, 4.095, 19.345], [0.636, 1.359, 21.58], [7.534, 3.959, 19.067], [2.572, 5.352, 19.069], [4.136, 6.606, 21.584], [9.384, 3.844, 23.342], [5.807, 5.22, 18.929], [7.64, 6.604, 21.575], [2.506, 1.72, 17.692], [6.087, 6.371, 17.097], [2.367, 2.788, 19.677], [2.39, 1.032, 23.39], [4.139, -0.114, 22.965], [5.72, 1.222, 18.214], [9.382, 6.288, 23.401], [4.924, 1.026, 16.291], [8.037, 7.584, 17.656], [6.927, -0.048, 14.9], [4.142, 9.13, 21.383], [7.637, 5.138, 22.97], [9.385, 2.474, 21.868], [9.495, 2.778, 19.622], [4.249, 7.505, 17.749], [9.118, -0.075, 19.206], [6.763, 9.872, 17.505], [7.635, -0.112, 22.969], [9.386, 7.724, 21.866], [5.895, -0.102, 19.71], [2.384, 3.84, 23.342], [9.39, 9.097, 23.334], [2.449, 6.259, 15.897], [9.579, 1.534, 17.882], [2.386, 7.722, 21.866], [1.967, 1.944, 10.541], [2.373, 8.238, 19.607], [4.668, 0.944, 13.619], [5.884, 1.037, 23.396], [5.885, 2.476, 21.868], [5.889, 7.722, 21.867], [2.38, 6.283, 23.396], [7.637, 9.134, 21.385], [0.632, 5.136, 22.972], [7.54, 9.109, 19.267], [5.866, 2.745, 19.791], [2.387, 2.474, 21.866], [4.133, 5.136, 22.973], [9.091, 5.268, 19.29], [9.384, 1.037, 23.395], [7.637, 3.882, 21.387], [10.922, 9.399, 19.312], [0.777, 3.046, 17.671], [6.644, 2.73, 14.967], [8.865, 2.72, 12.54], [4.825, 5.196, 16.045], [6.798, 7.776, 13.595], [5.388, 8.66, 13.229], [5.787, 1.228, 14.854], [7.953, 3.711, 15.659], [6.967, 6.803, 12.131], [8.546, 8.433, 13.994], [10.642, 0.156, 15.248], [9.544, 6.786, 18.356], [3.682, 0.177, 18.365], [0.688, 3.086, 15.81], [2.628, 3.53, 15.93], [6.623, 7.457, 15.429], [10.978, 8.139, 17.793], [9.387, 2.761, 16.169], [9.738, 0.745, 13.929], [3.316, 4.956, 15.269], [10.94, 5.741, 17.869], [7.556, 2.141, 17.989], [4.399, 9.922, 12.626]]}, "run_times": ["melt and quench of 2 cells with the learned potential PET-MAD, 64 runs (166 atoms): 2,394 to 5,449 s each on 4 vCPUs (AMD EPYC, Intel Xeon).", "r²SCAN relaxation, 128 runs (166 atoms): 111 to 646 s each on 16 vCPUs (AMD EPYC, Intel Xeon).", "HSE06 single point, 4 runs (166 atoms): 408 to 1,117 s each on 16 vCPUs (AMD EPYC, Intel Xeon)."]}